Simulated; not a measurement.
{"formula": "ZrSe2Br2", "space_group": "P-1", "property": "band gap", "method": {"name": "HSE06, without phonons or spin–orbit coupling, but for the values that name the coupling", "program": "dft", "known_error": "In our tests on 150 semiconductors to which it gave 1 to 4 eV, HSE06 missed the measured gap by 0.3 eV on average, and was up to about 1 eV too narrow in ionic ones."}, "notes": ["HSE06's band edges were sought on its k-mesh, at points where the ground state's bands lie at or near their edges, and where its own levels pointed to a narrower gap. So a place that symmetry doesn't fix is usually taken from those bands, and is only rough.", "Coordinates of k are in the reciprocal axes of the conventional cell."], "structure": {"cell": {"a": 6.796, "b": 7.089, "c": 7.319, "alpha": 67.98, "beta": 68.22, "gamma": 61.37}, "sites": [["Zr", "2i", 0.1392, 0.2179, 0.0011], ["Se", "2i", 0.0787, 0.5836, 0.6758], ["Se", "2i", 0.2556, 0.468, 0.1191], ["Br", "2i", 0.1762, 0.9847, 0.7596], ["Br", "2i", 0.4056, 0.8578, 0.2406]], "relaxed_in": "r²SCAN+rVV10", "starting_structure": "a calculated one from the Alexandria database"}, "values": {"band_gap_eV": 2.03, "gap_type": "indirect", "valence_top_at": "near k = (0.41, 0.23, −0.24)", "conduction_bottom_at": "near k = (0.17, 0.13, −0.02)", "least_direct_gap_eV": 2.08, "least_direct_gap_at": "near k = (0.45, 0.3, −0.13)", "band_gap_with_spin_orbit_eV": 2.0}, "ground_state": {"method": "r²SCAN+rVV10", "program": "dft", "energy_above_hull_meV_per_atom": 0, "band_gap_eV": 1.47, "magnetic_order": "none"}, "notes_on_the_results": {"notes": ["The gap with spin–orbit coupling is HSE06's, less the 0.03 eV that the coupling takes from the gap in r²SCAN on this structure."]}, "run_times": {"this_property": ["HSE06 single point with band energies (10 atoms, 60 k-points, bands at 11 k-points): 56 s on 16 vCPUs (Intel Xeon).", "r²SCAN single point (10 atoms, 48 k-points): 22 s on 4 vCPUs (Intel Xeon).", "r²SCAN single point (10 atoms, 168 k-points): 14 s on 16 vCPUs (Intel Xeon).", "r²SCAN single point with band energies, 2 runs (10 atoms, 48 k-points): 5 s (bands at 156 k-points) and 8 s (bands at 75 k-points) on 16 vCPUs.", "r²SCAN single point with band energies (10 atoms, 48 k-points, bands at 30 k-points): 22 s on 4 vCPUs (Intel Xeon).", "r²SCAN+SOC single point with band energies (10 atoms, 48 k-points, with a search for the band edges over many further k-points): 22 s on 16 vCPUs (Intel Xeon).", "Together these used 31 vCPU-minutes.", "Of these, the runs added for a study of the band edges with spin–orbit coupling (methods run: r²SCAN, r²SCAN+SOC) used 16 vCPU-minutes.", "A calculation may also rest on runs that weren't added for it."]}}